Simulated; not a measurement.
{"formula": "Na2CrCl6", "space_group": "P2_1/c", "property": "effective masses", "method": {"name": "r²SCAN+U without spin–orbit coupling or phonons, as the bare bands' conductivity masses, averaged over each edge's carriers at 300 K", "program": "The DFT code and BoltzTraP2 26.3.1"}, "notes": ["A carrier's mass is the harmonic mean over directions.", "The distance to the next band is the least at one k-point, among the states within 0.1 eV of the edge.", "A density-of-states mass is that of one band with both spins which would hold as many carriers.", "The moments are held in their order, which a real crystal may have lost at 300 K. Another order, even of nearly the same energy, can halve or double a heavy mass.", "These masses can depend strongly on the U, and with the same U two codes differed by a quarter in one of our tests. Real carriers in such a crystal may hop as small polarons, which are left out.", "Coordinates of k are in the reciprocal axes of the conventional cell.", "The remaining notes are on the crystal's structure and ground state.", "In our tests on five chlorides and bromides, the gap in r²SCAN with a U was up to 1.5 eV too narrow.", "r²SCAN+U can choose the wrong magnetic order, or give one to a crystal that really has none."], "caution": "Some of these results are doubtful; see the notes after them.", "values": {"electron_mass_mₑ": 3.7, "electron_masses_by_direction_mₑ": {"along c": 1.9, "along b": 4.5, "normal to the bc plane": 15}, "electron_density_of_states_mass_mₑ": 2.3, "effective_density_of_conduction_states_at_300_K_per_cm3": 9e+19, "conduction_bottom_at": "Γ", "distance_to_the_next_conduction_band_of_its_spin_eV": 0.13, "distance_to_the_conduction_bottom_of_the_other_spin_eV": 2.25, "hole_mass_mₑ": 6.4, "hole_masses_by_direction_mₑ": {"at 16° from the normal to the ab plane": 3.6, "along b": 7.1, "at 16° from a": 20}, "hole_density_of_states_mass_mₑ": 6.7, "effective_density_of_valence_states_at_300_K_per_cm3": 4.4e+20, "valence_top_at": "near k = (0.16, 0, −0.35)", "distance_to_the_next_valence_band_of_its_spin_eV": 0.0, "distance_to_the_valence_top_of_the_other_spin_eV": 0.13}, "structure": {"cell": {"a": 6.56, "b": 6.883, "c": 10.868, "beta": 122.08}, "sites": [["Na", "4e", 0.3156, 0.1063, 0.7774], ["Cr", "2a", 0, 0, 0], ["Cl", "4e", 0.1002, 0.0244, 0.2364], ["Cl", "4e", 0.2138, 0.7176, 0.0547], ["Cl", "4e", 0.3451, 0.1793, 0.0596]], "relaxed_in": "r²SCAN+U (U = 1 eV on Cr)", "starting_structure": "a calculated one from the Alexandria database"}, "ground_state": {"method": "r²SCAN+U", "program": "dft", "energy_above_hull_meV_per_atom": 76, "magnetic_order": "ferromagnetic"}, "notes_on_the_results": {"notes": ["HSE06 puts the valence top at Γ, so the holes' masses may differ from these.", "The gap of these bands, 0.22 eV, is well under HSE06's, 1.28, but HSE06 can overstate the gaps of such compounds, so either may be the nearer.", "The real crystal may be a metal, without these band edges."], "on_the_method": {"known_error": "We have no test on magnets or on bands as narrow as its electrons' and holes', whose masses depend strongly on the functional and the U, and whose real carriers often hop as small polarons."}}, "run_times": {"this_property": ["r²SCAN+U single point with band energies, 7 runs (18 atoms, 128 k-points, spin-polarised): from 36 s (bands at 1 k-point) to 88 s (bands at 320 k-points) on 16 vCPUs (Intel Xeon), summing to 6.8 min.", "BoltzTraP2, band interpolation and Boltzmann transport (18 atoms, 21 bands, 598 irreducible k-points): 26 s on 4 vCPUs (AMD EPYC).", "Together these used 1.8 vCPU-hours."]}}